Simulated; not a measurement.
{"formula": "Fe2O(BO3)", "space_group": "Pmc2_1", "property": "magnetic ground state among collinear orders", "method": {"name": "r²SCAN+U (U = 2.5 eV on Fe)", "program": "dft", "known_error": "On oxides and halides with a U in our tests, it told rightly whether a magnet has a net moment or is an antiferromagnet in 158 of 184, missed measured ordered moments by 0.3 μB on average, and gave an order to 10 of 11 that really have none. Its competing phases and elements may have used any of our builds. Put on one zero, their energies agreed within 0.13 meV per atom in nine of ten, but about one magnetic run in fifty ended in another state."}, "notes": ["The moments are spins alone, and a site's is that within a sphere whose radius is about 0.4 of its atom's shortest bond.", "A label such as Fe1 counts that element's sites, in the structure's order.", "In our tests on oxides, the gap in r²SCAN with a U missed measured ones by 0.5 eV on average, and was about as often too wide as too narrow."], "caution": "Some of these results are doubtful; see the notes after them.", "structure": {"cell": {"a": 6.269, "b": 9.442, "c": 9.327}, "sites": [["Fe", "2a", 0, 0.0504, 0.0015], ["Fe", "2a", 0, 0.3209, 0.4916], ["Fe", "2b", 0.5, 0.0539, 1], ["Fe", "2b", 0.5, 0.3153, 0.4863], ["Fe", "4c", 0.2495, 0.1831, 0.7241], ["Fe", "4c", 0.257, 0.4443, 0.2073], ["B", "2a", 0, 0.3731, 0.941], ["B", "2b", 0.5, 0.3686, 0.9396], ["B", "4c", 0.2402, 0.1274, 0.2693], ["O", "2a", 0, 0.1356, 0.5779], ["O", "2a", 0, 0.2429, 0.8731], ["O", "2a", 0, 0.3833, 0.0867], ["O", "2a", 0, 0.4978, 0.8596], ["O", "2b", 0.5, 0.1375, 0.5861], ["O", "2b", 0.5, 0.2398, 0.8732], ["O", "2b", 0.5, 0.3756, 0.0854], ["O", "2b", 0.5, 0.5045, 0.3612], ["O", "4c", 0.2342, 0.1204, 0.124], ["O", "4c", 0.2346, 0.0054, 0.3502], ["O", "4c", 0.252, 0.2599, 0.3369], ["O", "4c", 0.2532, 0.3752, 0.6058]], "relaxed_in": "r²SCAN+U (U = 2.5 eV on Fe)", "starting_structure": "a calculated one from the Materials Project"}, "values": {"magnetic_order": "antiferromagnetic", "kind_of_order_is_decided_in_this_method": false, "net_moment_μB_per_formula_unit": 0.0, "site_moments_μB": {"Fe1": [3.9, -3.9], "Fe2": [3.87, -3.87], "Fe3": [3.4, -3.4], "Fe4": [3.9, -3.9], "Fe5": [3.49, -3.49], "Fe6": [3.7, -3.7], "O1": [0.05, -0.05], "O2": [0.08, -0.08], "O3": [0.08, -0.08], "O4": [0.09, -0.09], "O5": [0.2, -0.2], "O6": [0.06, -0.06], "O7": [0.1, -0.1], "O8": [0.1, -0.1], "O9": [0.09, -0.09], "O10": [0.08, -0.08], "O11": [0.12, -0.12], "O12": [0.17, -0.17]}, "list_of_orders": [{"order": "the ground state's order (spins opposed in none of the Fe2–Fe5 pairs at 2.96 Å, none of the Fe4–Fe5 pairs at 2.99 Å, none of the Fe1–Fe3 pairs at 3.14 Å, none of the Fe4–Fe6 pairs at 3.24 Å, all of the Fe2–Fe6 pairs at 3.41 Å and all of the Fe1–Fe2 pairs at 3.54 Å)", "energy_meV_per_magnetic_atom": -66}, {"order": "spins opposed in none of the Fe2–Fe5 pairs at 2.96 Å, none of the Fe4–Fe5 pairs at 2.99 Å, none of the Fe1–Fe3 pairs at 3.14 Å, all of the Fe4–Fe6 pairs at 3.24 Å, all of the Fe2–Fe6 pairs at 3.41 Å and all of the Fe1–Fe2 pairs at 3.54 Å", "energy_meV_per_magnetic_atom": -64}, {"order": "spins opposed in none of the Fe2–Fe5 pairs at 2.96 Å, half of the Fe4–Fe5 pairs at 2.99 Å, none of the Fe1–Fe3 pairs at 3.14 Å, all of the Fe4–Fe6 pairs at 3.24 Å, half of the Fe2–Fe6 pairs at 3.41 Å and all of the Fe1–Fe2 pairs at 3.54 Å", "energy_meV_per_magnetic_atom": -55}, {"order": "spins opposed in all of the Fe2–Fe5 pairs at 2.96 Å, all of the Fe4–Fe5 pairs at 2.99 Å, none of the Fe1–Fe3 pairs at 3.14 Å, none of the Fe4–Fe6 pairs at 3.24 Å, all of the Fe2–Fe6 pairs at 3.41 Å and all of the Fe1–Fe2 pairs at 3.54 Å", "energy_meV_per_magnetic_atom": -44}, {"order": "parallel spins", "energy_meV_per_magnetic_atom": 0}]}, "ground_state": {"method": "r²SCAN+U", "program": "dft", "energy_above_hull_meV_per_atom": 15}, "notes_on_the_results": {"notes": ["A like structure relaxes to a lower minimum, which may have another magnetic order, so the kind of order isn't decided.", "By their coarse meshes of k-points, the list's energies can be several meV off.", "Started from a learned potential's guess instead, DFT relaxes the crystal into another form, with space group Pc and 9.92 Å³ per atom, which is 12 meV per atom lower. That form is antiferromagnetic, with moments of up to 3.95 μB within atomic spheres.", "The crystal lies 15 meV per atom above another structure of this formula, one from the Materials Project in space group P2_1/c, which starts out like this one and relaxes to a lower minimum.", "Spins are parallel out to 3.31 Å, and opposed in all of the Fe2–Fe6 pairs at 3.40 Å and in all of the Fe1–Fe5 pairs at 3.41 Å.", "This is the lowest state found from 70 collinear starts. The list's distances and energies, per Fe, are from rougher runs with fewer k-points, on the structure relaxed from parallel spins. With the two compared states relaxed and with the full k-points, this state lies 69 meV per Fe below parallel spins. The list leaves out further states, from −54 up.", "The electrons with a U may settle in several states, and this is the lowest that a search found in this cell."]}}